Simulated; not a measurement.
{"formula": "SiO2", "space_group": "C2/c", "property": "electric field gradients and quadrupole couplings", "method": {"name": "r²SCAN", "program": "dft", "known_error": "In our tests on 74 crystals, 83 quadrupole couplings of various elements lay typically 10% from the measured ones, and within 25% four times in five, though small ones can be far off."}, "notes": ["The gradients are for atoms at rest. Vzz is the tensor's principal value of largest size. A coupling is the size of eQVzz/h, for the isotope's tabulated quadrupole moment Q (Stone, IAEA, INDC(NDS)-0833, 2021). A site's number counts its element's sites in the structure's order.", "The remaining notes are on the crystal's structure and ground state.", "A crystal with this formula and space group has been made, but this one began from another, predicted structure, and needn't have the same arrangement of atoms.", "The gap in r²SCAN is typically 20 to 30% too narrow, by our tests."], "caution": "The crystal's structure or ground state is in some doubt; see the notes after the results.", "values": {"sites": {"Si": {"Vzz_1e21_V_per_m2": 0.57, "asymmetry": 0.48}, "O1": {"Vzz_1e21_V_per_m2": 10.3, "asymmetry": 0.02, "Vzz_axis": "towards a neighbouring Si", "isotope": "17O", "quadrupole_coupling_size_MHz": 6.35, "highest_NQR_line_MHz": 1.91}, "O2": {"Vzz_1e21_V_per_m2": 9.23, "asymmetry": 0.13, "Vzz_axis": "at 16° to its shortest bond (to Si)", "isotope": "17O", "quadrupole_coupling_size_MHz": 5.72, "highest_NQR_line_MHz": 1.71}, "O3": {"Vzz_1e21_V_per_m2": 9.13, "asymmetry": 0.18, "Vzz_axis": "at 17° to its shortest bond (to Si)", "isotope": "17O", "quadrupole_coupling_size_MHz": 5.65, "highest_NQR_line_MHz": 1.68}}}, "structure": {"cell": {"a": 10.801, "b": 8.565, "c": 5.103, "beta": 114.14}, "sites": [["Si", "8f", 0.1574, 0.1004, 0.866], ["O", "4c", 0.25, 0.25, 0], ["O", "4e", 0, 0.8485, 0.25], ["O", "8f", 0.19, 0.0354, 0.6045]], "relaxed_in": "r²SCAN", "starting_structure": "a calculated one from the Open Quantum Materials Database"}, "ground_state": {"method": "r²SCAN", "program": "dft", "energy_above_hull_meV_per_atom": 19, "magnetic_order": "none"}, "notes_on_the_results": {"notes": ["By Löwdin's projections, O1's p orbital along the axis of Vzz holds 1.59 electrons, and the two across it 1.83 each on average; O2's p orbital along the axis of Vzz holds 1.60 electrons, and the two across it 1.82 each on average; O3's p orbital along the axis of Vzz holds 1.59 electrons, and the two across it 1.82 each on average. These counts move charge from anions to cations, so they compare only between sites with like neighbours, and to about 0.03 electron. In our tests such counts followed large changes of a gradient, but not always those of about 10%.", "The remaining notes are on the crystal's structure and ground state.", "The crystal's relaxation moved far from the starting structure.", "The crystal lies 19 meV per atom above another structure of this formula, a measured one (COD 9005017) in space group P3_221."]}, "run_times": {"this_property": ["r²SCAN single point with electric field gradients (12 atoms, 180 k-points): 17 s on 4 vCPUs (Intel Xeon).", "r²SCAN single point (12 atoms, 180 k-points): 21 s on 4 vCPUs (Intel Xeon).", "Together these used 2.5 vCPU-minutes."]}}